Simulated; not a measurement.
{"material": "amorphous SiO₂/largely crystalline HfO₂ with an oxide layer of 75% Al and 25% Ce", "family": "dipole layers between amorphous silica and largely crystalline hafnia", "design": {"dopant": "Al", "codopant": "Ce", "share": 25}, "added_cations_1e14_per_cm2": {"Al": 5.44, "Ce": 1.81}, "method": "Learned potentials made this structure. NEP89 quenched the two films, and PET-MAD relaxed them, and then, with every mass set to 25 u, melted the middle of the stack at 5000 K, held it at 3200 K for 4.5 ps, cooled it to 1400 K in 9 ps and then to 100 K, and relaxed it. r²SCAN at 500 eV (PAW, Γ point, dipole correction) then relaxed it for up to 12 steps, towards 0.12 eV/Å. Atoms tagged 0 stayed where the potentials put them, and those tagged 2 moved as one body. The undoped stacks' and crystalline oxides' values were calculated beforehand in the DFT code, with the same PAW files. A threshold shift is the vacuum step of a blank, which is the same stack with a layer of HfO₂, less this stack's.", "check_against_measurements": "This method missed its check: for six elements, differences between mean shifts were 0.32 V off, where 0.25 was allowed and predicting no change gives 0.44. That supports a large change's direction, and not its size. The other quantities are unchecked. Measured with Al alone, in other stacks: +40 mV for each 10¹⁴/cm² (Suarez-Segovia et al., IEEE Electron Device Letters), and +0.12 V for 0.56 nm of its oxide (Zheng et al., IEEE Transactions on Electron Devices, 2022). No measured shift was compared for Ce.", "limits": "There is no silicon channel, gate metal or fixed charge, and the layer was put at the interface by hand. The potentials have no explicit long-range electrostatics. PET-MAD's energies favour large dipoles more than r²SCAN's do, so it probably exaggerates differences between layers. The slab's free faces can set its gap. The melt's height is fixed by an assumed volume for each oxide, which the added thickness mostly repeats.", "note": "This is one small glass. Its step scatters from glass to glass by 0.6 to 1.2 V, depending on the layer, so only the mean of many is a prediction. A state's shares are as the DFT code divides it among the atoms, and another division would give other shares.", "zero_of_the_shifts": "The blank only adds HfO₂ to HfO₂, which should shift nothing, yet its vacuum step lies 0.26 ± 0.05 V from that of the stack with no layer, for an unknown cause. So the zero of these shifts is unsure by about that much, and those from the blank were mostly more negative than the measured ones. This layer's mean shift is negative from the blank and positive from the stack with no layer, so the calculation doesn't show which way it moves a threshold.", "threshold_shift_of_all_cells_V": {"mean": -0.021, "standard_error": 0.073, "cells": 122, "mean_from_the_stack_with_no_layer": 0.248}, "left_out_of_the_mean_because": "the gap was under 0.2 eV", "r2SCAN": {"vacuum_step_hafnia_less_silica_eV": -0.257, "slab_gap_eV": 0.041, "highest_filled_state_shares": {"O": 0.96, "Si": 0.0, "Hf": 0.04, "Al": 0.0, "Ce": 0.0}, "lowest_empty_state_shares": {"O": 0.03, "Si": 0.0, "Hf": 0.0, "Al": 0.0, "Ce": 0.96}, "threshold_shift_V": -1.112, "largest_force_left_eV_per_angstrom": 0.116, "dopants": {"Al": {"effective_coordination_number": 4.18, "oxygen_bond_angstrom": 1.783, "share_of_its_oxygens_on_Si": 0.43, "share_of_its_oxygens_on_Hf": 0.48}, "Ce": {"effective_coordination_number": 4.87, "oxygen_bond_angstrom": 2.288, "share_of_its_oxygens_on_Si": 0.91, "share_of_its_oxygens_on_Hf": 0.09}}, "Si_O_Si_bridges": 39, "oxygens_on_one_Si": 18, "O_O_bonds": 0}, "structure_from_the_learned_potentials": {"cell_angstrom": [10.5, 10.5, 29.0], "elements": "O O Si O O O O Si Si O O Si O O O Si O O Si Si Si O O Si O O O Si O O Si Si O O O O O Si Si O O O Si Si O O Si O O Si O O O O O O O O O Si O Si Si O O O O Si Si O O Si Hf O O O Hf Hf O O O Hf O Hf O Hf Hf O O Hf Hf O O O O Hf O O O O Hf Hf O Hf Hf O O O O O O O O O Hf Hf Hf Hf O O O O O Hf O O Hf O O O O Hf O O O Hf Hf O O O Hf O O O Al Al O O O O O Al Al O O Al O Al O Ce Ce O O O O", "tags": "100010111010110001101101111100110011101101010001000101011110010100001000112212121111212222222122211212122112112211121222122111111112122211221221111111111111111111111", "positions_angstrom": [[9.884, 1.547, 11.465], [0.514, 7.755, 8.141], [7.578, 5.099, 6.18], [5.448, 2.96, 7.534], [10.391, 9.568, 10.597], [6.96, 9.418, 5.962], [10.159, 9.08, 13.466], [0.202, 2.869, 11.965], [2.629, 0.551, 9.539], [1.35, 4.02, 5.595], [3.981, 1.658, 13.156], [0.034, 3.964, 6.58], [1.199, 1.285, 9.658], [4.775, 9.42, 12.761], [3.249, 5.728, 5.825], [6.077, 6.374, 8.433], [7.47, 6.648, 5.606], [9.643, 6.176, 9.687], [10.274, 0.621, 10.163], [3.808, 7.034, 6.59], [6.316, 3.35, 10.509], [7.814, 3.893, 10.028], [5.039, 7.69, 5.761], [10.003, 3.854, 14.903], [6.546, 7.855, 11.738], [7.839, 10.01, 10.639], [6.407, 1.73, 10.543], [5.203, 6.366, 14.824], [6.71, 7.757, 7.866], [0.316, 5.029, 7.771], [6.574, 0.229, 9.914], [1.304, 8.813, 13.43], [4.504, 6.445, 7.964], [2.979, 3.756, 7.666], [10.327, 3.588, 13.34], [3.055, 0.263, 11.062], [10.317, 4.036, 10.885], [4.164, 3.02, 8.491], [8.975, 4.931, 10.579], [7.98, 2.281, 17.208], [4.05, 3.232, 5.343], [1.818, 6.335, 9.813], [5.555, 2.891, 5.927], [2.678, 0.973, 12.449], [9.461, 0.794, 8.774], [3.743, 1.508, 8.899], [9.966, 0.881, 7.244], [5.343, 9.705, 10.199], [0.534, 10.145, 6.931], [2.902, 4.169, 6.075], [2.411, 9.718, 8.671], [6.149, 6.102, 9.993], [6.595, 4.036, 5.415], [6.037, 4.111, 11.923], [0.008, 2.388, 6.967], [8.395, 4.175, 15.031], [3.91, 7.631, 10.982], [1.528, 7.863, 12.088], [2.716, 5.484, 12.056], [0.559, 6.25, 8.782], [9.084, 4.483, 6.014], [5.125, 8.652, 11.412], [1.488, 8.949, 7.585], [4.828, 3.685, 9.813], [8.576, 0.774, 6.434], [6.12, 1.372, 5.752], [6.996, 5.216, 7.715], [7.029, 0.372, 6.688], [2.5, 6.869, 11.215], [2.605, 8.134, 6.699], [6.599, 0.377, 8.313], [6.583, 7.89, 6.242], [1.596, 4.04, 19.151], [2.76, 9.078, 19.99], [6.487, 5.566, 23.649], [1.568, 0.318, 21.843], [6.782, 3.778, 16.51], [2.679, 9.064, 22.125], [8.116, 4.896, 17.595], [9.345, 3.816, 21.645], [5.344, 6.038, 13.227], [8.964, 8.997, 15.104], [0.082, 9.26, 19.758], [8.898, 4.046, 19.367], [4.045, 2.068, 23.614], [1.711, 0.178, 19.218], [0.093, 0.314, 23.23], [4.098, 0.318, 21.649], [9.294, 2.067, 23.605], [2.682, 2.067, 22.134], [7.929, 5.565, 22.121], [9.292, 5.57, 23.601], [6.489, 9.06, 23.65], [3.35, 3.038, 15.194], [1.236, 2.066, 23.657], [5.344, 0.312, 23.234], [4.096, 3.814, 21.65], [0.084, 5.231, 19.778], [2.677, 0.037, 17.58], [6.814, 3.813, 21.842], [3.228, 7.314, 19.208], [5.342, 7.312, 23.228], [9.02, 0.271, 16.109], [5.343, 3.813, 23.235], [7.931, 2.064, 22.127], [8.336, 2.118, 20.004], [1.017, 7.145, 18.382], [1.565, 3.815, 21.844], [5.023, 3.946, 17.325], [5.158, 7.353, 18.949], [9.343, 7.314, 21.638], [6.815, 0.314, 21.84], [7.766, 7.781, 17.013], [2.222, 4.857, 17.343], [8.546, 6.178, 15.873], [0.09, 3.815, 23.233], [7.014, 0.548, 16.504], [2.679, 5.567, 22.128], [1.235, 5.568, 23.651], [9.347, 0.319, 21.643], [8.206, 5.856, 19.999], [4.093, 7.313, 21.644], [6.488, 2.062, 23.654], [9.011, 0.168, 19.579], [5.926, 2.014, 15.532], [10.393, 3.268, 18.247], [9.881, 7.264, 19.68], [10.428, 0.759, 18.296], [2.76, 5.518, 19.981], [6.427, 5.648, 15.615], [2.122, 2.124, 19.806], [0.09, 7.315, 23.225], [8.115, 8.727, 19.952], [1.562, 7.316, 21.833], [4.045, 9.063, 23.6], [7.929, 9.064, 22.12], [1.416, 6.846, 16.418], [7.457, 10.455, 18.378], [6.813, 7.314, 21.832], [1.237, 9.062, 23.65], [6.66, 8.473, 18.447], [9.294, 9.066, 23.595], [4.044, 5.568, 23.605], [1.805, 8.051, 14.747], [6.459, 5.987, 11.764], [3.594, 4.275, 16.423], [5.058, 7.894, 15.185], [5.477, 9.704, 17.303], [4.176, 10.386, 15.236], [3.112, 7.846, 17.171], [0.025, 2.576, 15.678], [9.776, 1.865, 17.054], [5.37, 9.358, 14.353], [7.016, 9.857, 14.792], [8.216, 7.323, 14.285], [4.293, 1.602, 14.933], [1.905, 10.342, 13.305], [3.792, 9.466, 16.757], [0.052, 5.325, 15.469], [3.866, 4.124, 13.044], [8.841, 8.335, 11.461], [1.788, 2.385, 12.173], [10.085, 7.706, 16.203], [8.282, 5.836, 11.747], [3.813, 5.547, 15.168]]}, "structure_after_r2SCAN": {"cell_angstrom": [10.5, 10.5, 29.0], "elements": "O O Si O O O O Si Si O O Si O O O Si O O Si Si Si O O Si O O O Si O O Si Si O O O O O Si Si O O O Si Si O O Si O O Si O O O O O O O O O Si O Si Si O O O O Si Si O O Si Hf O O O Hf Hf O O O Hf O Hf O Hf Hf O O Hf Hf O O O O Hf O O O O Hf Hf O Hf Hf O O O O O O O O O Hf Hf Hf Hf O O O O O Hf O O Hf O O O O Hf O O O Hf Hf O O O Hf O O O Al Al O O O O O Al Al O O Al O Al O Ce Ce O O O O", "tags": "100010111010110001101101111100110011101101010001000101011110010100001000112212121111212222222122211212122112112211121222122111111112122211221221111111111111111111111", "positions_angstrom": [[9.881, 1.566, 11.455], [0.514, 7.755, 8.141], [7.578, 5.099, 6.18], [5.448, 2.96, 7.534], [10.337, 9.572, 10.62], [6.96, 9.418, 5.962], [10.115, 9.159, 13.452], [0.193, 2.896, 11.942], [2.625, 0.553, 9.534], [1.35, 4.02, 5.595], [3.96, 1.709, 13.13], [0.034, 3.964, 6.58], [1.193, 1.278, 9.652], [4.796, 9.471, 12.744], [3.249, 5.728, 5.825], [6.077, 6.374, 8.433], [7.47, 6.648, 5.606], [9.629, 6.174, 9.66], [10.268, 0.625, 10.165], [3.808, 7.034, 6.59], [6.303, 3.344, 10.514], [7.801, 3.888, 10.042], [5.039, 7.69, 5.761], [9.977, 3.918, 14.868], [6.524, 7.856, 11.707], [7.801, 10.025, 10.696], [6.372, 1.724, 10.544], [5.169, 6.401, 14.74], [6.71, 7.757, 7.866], [0.316, 5.029, 7.771], [6.55, 0.228, 9.913], [1.26, 8.873, 13.419], [4.504, 6.445, 7.964], [2.979, 3.756, 7.666], [10.304, 3.612, 13.308], [3.054, 0.282, 11.058], [10.315, 4.053, 10.854], [4.164, 3.02, 8.491], [8.967, 4.942, 10.562], [7.933, 2.373, 17.146], [4.05, 3.232, 5.343], [1.803, 6.354, 9.828], [5.555, 2.891, 5.927], [2.657, 1.011, 12.428], [9.461, 0.794, 8.774], [3.743, 1.508, 8.899], [9.966, 0.881, 7.244], [5.324, 9.694, 10.171], [0.534, 10.145, 6.931], [2.902, 4.169, 6.075], [2.411, 9.718, 8.671], [6.132, 6.09, 9.988], [6.595, 4.036, 5.415], [6.014, 4.1, 11.93], [0.008, 2.388, 6.967], [8.367, 4.225, 14.979], [3.881, 7.648, 11.002], [1.484, 7.909, 12.084], [2.654, 5.522, 12.084], [0.559, 6.25, 8.782], [9.084, 4.483, 6.014], [5.101, 8.668, 11.41], [1.488, 8.949, 7.585], [4.818, 3.689, 9.816], [8.576, 0.774, 6.434], [6.12, 1.372, 5.752], [6.996, 5.216, 7.715], [7.029, 0.372, 6.688], [2.461, 6.907, 11.232], [2.605, 8.134, 6.699], [6.599, 0.377, 8.313], [6.583, 7.89, 6.242], [1.493, 4.18, 19.131], [2.654, 9.212, 19.955], [6.347, 5.707, 23.61], [1.428, 0.459, 21.804], [6.736, 3.86, 16.461], [2.539, 9.206, 22.086], [8.041, 5.01, 17.521], [9.204, 3.958, 21.605], [5.288, 6.054, 13.143], [8.911, 9.079, 15.145], [-0.021, 9.387, 19.712], [8.801, 4.186, 19.348], [3.904, 2.209, 23.574], [1.616, 0.32, 19.198], [-0.048, 0.456, 23.191], [3.958, 0.46, 21.61], [9.153, 2.209, 23.565], [2.542, 2.209, 22.094], [7.789, 5.706, 22.082], [9.152, 5.712, 23.561], [6.348, 9.202, 23.61], [3.289, 3.086, 15.144], [1.096, 2.207, 23.618], [5.203, 0.454, 23.195], [3.955, 3.956, 21.61], [-0.02, 5.365, 19.768], [2.607, 0.19, 17.564], [6.674, 3.955, 21.803], [3.17, 7.447, 19.221], [5.202, 7.454, 23.188], [8.986, 0.36, 16.075], [5.202, 3.955, 23.196], [7.79, 2.206, 22.088], [8.23, 2.253, 19.951], [0.952, 7.249, 18.366], [1.425, 3.957, 21.804], [4.963, 4.015, 17.254], [5.093, 7.505, 18.936], [9.202, 7.456, 21.599], [6.675, 0.456, 21.8], [7.693, 7.896, 16.887], [2.166, 4.966, 17.286], [8.506, 6.244, 15.789], [-0.05, 3.957, 23.193], [6.978, 0.644, 16.459], [2.539, 5.709, 22.088], [1.094, 5.71, 23.612], [9.206, 0.461, 21.603], [8.093, 6.002, 19.934], [3.953, 7.454, 21.604], [6.347, 2.203, 23.614], [8.905, 0.304, 19.548], [5.866, 2.089, 15.468], [10.3, 3.415, 18.215], [9.792, 7.395, 19.674], [10.346, 0.902, 18.288], [2.658, 5.649, 19.948], [6.404, 5.688, 15.496], [2.018, 2.27, 19.782], [-0.05, 7.456, 23.185], [8.013, 8.852, 19.902], [1.421, 7.457, 21.793], [3.905, 9.205, 23.56], [7.789, 9.206, 22.08], [1.364, 6.932, 16.443], [7.368, 10.564, 18.325], [6.673, 7.456, 21.793], [1.096, 9.204, 23.61], [6.605, 8.569, 18.372], [9.154, 9.208, 23.556], [3.903, 5.71, 23.566], [1.747, 8.116, 14.733], [6.454, 5.985, 11.739], [3.523, 4.338, 16.379], [5.005, 7.912, 15.106], [5.414, 9.783, 17.222], [4.078, 10.435, 15.197], [3.051, 7.966, 17.152], [0.018, 2.658, 15.663], [9.728, 2.005, 17.046], [5.319, 9.413, 14.368], [6.968, 9.912, 14.774], [8.21, 7.422, 14.169], [4.24, 1.644, 14.918], [1.866, 10.398, 13.279], [3.705, 9.592, 16.77], [0.013, 5.398, 15.401], [3.846, 4.153, 13.034], [8.79, 8.381, 11.596], [1.786, 2.429, 12.136], [10.017, 7.753, 16.176], [8.272, 5.848, 11.73], [3.798, 5.544, 15.061]]}, "run_times": ["melt and quench of 2 cells with the learned potential PET-MAD, 64 runs (165 atoms): 2,062 to 5,563 s each on 4 vCPUs (AMD EPYC, Intel Xeon).", "r²SCAN relaxation, 128 runs (165 atoms): 349 to 7,947 s each on 16 vCPUs (AMD EPYC, Intel Xeon).", "HSE06 single point, 4 runs (165 atoms): 695 to 924 s each on 16 vCPUs (AMD EPYC)."]}